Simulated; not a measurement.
{"formula": "Na2Mn(SO4)2·2H2O", "space_group": "P2_1/c", "property": "band gap and magnetic moments under pressure", "method": {"name": "r²SCAN+U (U = 1.7 eV on Mn), from cells of slightly less and more volume with the shape and atoms relaxed, at 0 K", "program": "dft", "known_error": "In our tests of r²SCAN on nine mostly stiff crystals without moments, the gap's dE/d ln V was on average 1.0 eV from the measured one and its dE/dP 7 meV per GPa, though a soft crystal's error per GPa can be many times that, and those tests say nothing of a magnet's slopes."}, "notes": ["The remaining notes are on the crystal's structure and ground state.", "In our tests on oxides of divalent Mn or Ni, the gap in r²SCAN with a U was mostly too narrow, by up to 1.8 eV.", "r²SCAN+U can choose the wrong magnetic order, or give one to a crystal that really has none."], "caution": "Some of these results are doubtful; see the notes after them.", "values": {"gap_slope_with_pressure_meV_per_GPa": 5.6, "gap_slope_with_log_volume_eV": -0.25, "least_direct_gap_slope_with_log_volume_eV": -0.23, "log_moment_slope_with_log_volume": 0.01, "hydrostatic_bulk_modulus_GPa": 44.4}, "structure": {"cell": {"a": 5.768, "b": 12.93, "c": 5.507, "beta": 106.35}, "sites": [["Na", "4e", 0.421, 0.119, 0.7438], ["Mn", "2a", 0, 0, 0], ["H", "4e", 0.0924, 0.2071, -0.0041], ["H", "4e", 0.3195, 0.1571, 0.1842], ["S", "4e", 0.2302, 0.6177, 0.074], ["O", "4e", 0.006, 0.1685, 0.4848], ["O", "4e", 0.1906, 0.1436, 0.0269], ["O", "4e", 0.2368, 0.5421, 0.8702], ["O", "4e", 0.2776, 0.5596, 0.318], ["O", "4e", 0.4277, 0.693, 0.0912]], "relaxed_in": "r²SCAN+U (U = 1.7 eV on Mn)", "starting_structure": "a measured one from the Crystallography Open Database"}, "ground_state": {"method": "r²SCAN+U", "program": "dft", "energy_above_hull_meV_per_atom": 0, "band_gap_eV": 4.83, "magnetic_order": "antiferromagnetic"}, "notes_on_the_results": {"notes": ["With 2% less and more volume (steps of 0.02 in ln V), and the shape and atoms relaxed, in the same magnetic order, the pressure changes by +0.96 and −0.82 GPa, which is a bulk modulus of 44.4 GPa. Each 1% of volume changes a by 0.27%, b by 0.42% and c by 0.28%, and the angles too.", "The r²SCAN+U gap changes by +5 meV when squeezed and by −5 meV when stretched, so dE/d ln V is −0.25 eV and dE/dP is 5.6 meV per GPa.", "The least direct gap changes by +4 meV when squeezed and by −5 meV when stretched, so its dE/d ln V is −0.23 eV and its dE/dP is 5.3 meV per GPa.", "The integral of the spin density's size, which is 0.26 μB per atom, changes by −0.02% when squeezed and by +0.01% when stretched, so d ln m/d ln V is 0.01.", "A slope of under 1 eV in the volume is within the method's error, so even its sign is unsure."]}, "run_times": {"this_property": ["r²SCAN+U relaxation in a fixed cell, 9 runs (76 atoms, 56 k-points, spin-polarised): from 2.1 min (4 steps) to 3.2 min (6 steps) on 16 vCPUs (AMD EPYC), summing to 24 min.", "r²SCAN+U single point with band energies, 3 runs (76 atoms, 56 k-points, bands at 34 k-points, spin-polarised): 84 s to 2.0 min each on 16 vCPUs (AMD EPYC), summing to 5.2 min.", "Together these used 7.9 vCPU-hours."]}}